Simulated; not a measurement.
{"formula": "Pd6Pt3Zn", "space_group": "P2_1/m", "property": "orbital make-up of the electronic states", "method": {"name": "r²SCAN, with Löwdin's projections of the states", "program": "our DFT code", "known_error": "In our tests on 61 crystals, our DFT code and VASP agreed within 0.05 eV on a centre and 1 point on a share nine times in ten, but another choice of orbitals often changes a share by 10 to 60% of itself, and typically moves a centre by 0.1 eV, or by 0.3 for an early metal's d and 0.7 for a metal's p."}, "notes": ["Our DFT code projects the states on free atoms' orbitals, made orthogonal by Löwdin's method, and our own script averages over energy, so counts and shares are approximate.", "A shell's centre is the mean energy of the middle 80% of its filled states, over all its element's atoms, and its marks are the means around their 10% and 90% points. Its count includes its share of the bonds, so a formally empty shell has one too.", "In our tests against measurement (in arXiv:1505.05245 and arXiv:2007.11150), r²SCAN put the d states of Zn and Cd 1.6 to 3.2 eV too high.", "Energies are from the Fermi level, and states are counted down to −12 eV, or −17 for Zn 3d. A shell may have gaps between its marks, so its centre is a mean and needn't be a level. Weight in a distant band can pull a mark far out, and the centre too.", "Densities of states are of both spins, and are converged to about 5%, except beside narrow peaks and in dips. Those at the Fermi level are averaged over about 0.1 eV, so beside a steep edge they take in its tail.", "The rest of the states lies in shells that aren't named, such as most elements' outer s, or in no orbital, as between the atoms. Most metals' empty p shells aren't projected on, so their neighbours' counts and shares take in part of that weight.", "These states are calculated without spin–orbit coupling, which would split Pt 5d."], "structure": {"cell": {"a": 8.65, "b": 3.924, "c": 8.731, "beta": 91.03}, "sites": [["Pd", "2e", 0.0475, 0.25, 0.3948], ["Pd", "2e", 0.1515, 0.25, 0.6965], ["Pd", "2e", 0.2347, 0.25, 0.997], ["Pd", "2e", 0.4485, 0.25, 0.5991], ["Pd", "2e", 0.6548, 0.25, 0.199], ["Pd", "2e", 0.8629, 0.25, 0.814], ["Pt", "2e", 0.3477, 0.25, 0.2955], ["Pt", "2e", 0.5505, 0.25, 0.9003], ["Pt", "2e", 0.7507, 0.25, 0.5076], ["Zn", "2e", 0.9454, 0.25, 0.1083]], "relaxed_in": "r²SCAN", "starting_structure": "a calculated one from the Alexandria database"}, "values": {"filled_shells": {"Pd 4d": {"electrons_per_atom": 9.3, "centre_eV": -2.69, "lower_mark_eV": -5.0, "upper_mark_eV": -0.6}, "Pt 5d": {"electrons_per_atom": 9.0, "centre_eV": -3.02, "lower_mark_eV": -5.3, "upper_mark_eV": -0.5}, "Zn 3d": {"electrons_per_atom": 10.0, "centre_eV": -7.01, "lower_mark_eV": -7.2, "upper_mark_eV": -6.2}}, "states_at_the_fermi_level_per_eV_per_atom": 1.38, "mean_states_per_eV_per_atom_in_ranges_from_the_fermi_level": {"−1.5 to 0 eV": 1.51, "−0.3 to 0 eV": 1.51, "0 to 0.3 eV": 0.96, "0 to 1.5 eV": 0.43}, "shares_at_the_fermi_level_percent": {"Pd 4d": 57, "Pt 5d": 37, "the rest": 6}, "states_at_the_fermi_level_per_eV_per_atom_of_its_element": {"Pd 4d": 1.31, "Pt 5d": 1.72, "Zn 3d": 0.01}}, "ground_state": {"method": "r²SCAN", "program": "our DFT code", "energy_above_hull_meV_per_atom": 14, "magnetic_order": "none"}, "notes_on_the_results": {"notes": ["Within 1.5 eV of the Fermi level the density of states, per eV and atom and averaged over about 0.1 eV, is highest (1.66) at −1.40 eV. Within 1.5 eV of the Fermi level it is lowest (0.26) at +1.10 eV."]}, "run_times": {"this_property": ["Our DFT code, r²SCAN single point with density of states (20 atoms, 144 k-points, 1,088-point k-mesh for the density of states): 3.2 min on 16 vCPUs (Intel Xeon)."]}}